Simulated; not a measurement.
{"formula": "CsNaBi", "space_group": "P-1", "property": "effective masses", "method": {"name": "r²SCAN+rVV10 without spin–orbit coupling or phonons, as the bare bands' conductivity masses, averaged over each edge's carriers at 300 K", "program": "The DFT code and BoltzTraP2 26.3.1"}, "notes": ["A carrier's mass is the harmonic mean over directions.", "The distance to the next band is the least at one k-point, among the states within 0.1 eV of the edge.", "Spin–orbit coupling on its heavy atoms can change the masses markedly.", "Coordinates of k are in the reciprocal axes of the conventional cell.", "The remaining notes are on the crystal's structure and ground state.", "The ground state's two gaps alone don't show whether spin–orbit coupling has inverted the bands.", "Without spin–orbit coupling, the gap in r²SCAN+rVV10 of a compound of Pb, Bi or Po can be far wider than the real one, as it is in PbTe and Bi₂Te₃.", "With spin–orbit coupling a gap in r²SCAN+rVV10 is usually too narrow, unless the bands are inverted, so it needn't be nearer the real one than the gap without."], "caution": "Some of these results are doubtful; see the notes after them.", "values": {"electron_mass_mₑ": 0.23, "electron_masses_by_direction_mₑ": {"at 15° from [110]": 0.18, "at 6° from [1−11]": 0.23, "at 9° from [1−1−1]": 0.31}, "electron_density_of_states_mass_mₑ": 0.35, "effective_density_of_conduction_states_at_300_K_per_cm3": 5.2e+18, "conduction_bottom_at": "near k = (−0.1, 0.09, 0.21)", "distance_to_the_next_conduction_band_eV": 1.46, "hole_mass_mₑ": 1.3, "hole_masses_by_direction_mₑ": {"at 9° from [1−10]": 0.63, "at 12° from the normal to the ab plane": 2.5, "at 8° from [110]": 3.9}, "hole_density_of_states_mass_mₑ": 2.6, "effective_density_of_valence_states_at_300_K_per_cm3": 1e+20, "valence_top_at": "near k = (−0.4, 0.15, 0.19)", "distance_to_the_next_valence_band_eV": 0.23}, "structure": {"cell": {"a": 5.792, "b": 5.756, "c": 8.091, "alpha": 87.15, "beta": 77.34, "gamma": 74.35}, "sites": [["Cs", "2i", 0.212, 0.2588, 0.14], ["Na", "2i", 0.2262, 0.6848, 0.4755], ["Bi", "2i", 0.2956, 0.1446, 0.6505]], "relaxed_in": "r²SCAN+rVV10", "starting_structure": "a calculated one from the Alexandria database"}, "ground_state": {"method": "r²SCAN+rVV10", "program": "dft", "energy_above_hull_meV_per_atom": 50, "magnetic_order": "none"}, "notes_on_the_results": {"notes": ["Spin–orbit coupling may invert these bands, which would make these masses false."], "on_the_method": {"known_error": "Spin–orbit coupling takes much of this crystal's gap, so these masses can be far off, which our tests don't cover."}}, "run_times": {"this_property": ["r²SCAN+rVV10 single point with band energies, 5 runs (6 atoms, 96 k-points): from 10 s (bands at 114 k-points) to 24 s (bands at 275 k-points) on 16 vCPUs (Intel Xeon), summing to 72 s.", "r²SCAN+rVV10 single point with band energies (6 atoms, 96 k-points, bands at 2 k-points): 21 s on 4 vCPUs (Intel Xeon).", "BoltzTraP2, band interpolation and Boltzmann transport (6 atoms, 3 bands, 609 irreducible k-points): 5 s on 4 vCPUs (AMD EPYC).", "Together these used 21 vCPU-minutes."]}}